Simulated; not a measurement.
{"formula": "NaAlSi3O8", "space_group": "P-1", "property": "electric field gradients and quadrupole couplings", "method": {"name": "r²SCAN", "program": "dft", "known_error": "In our tests on 74 crystals, 83 quadrupole couplings of various elements lay typically 10% from the measured ones, and within 25% four times in five, though small ones can be far off."}, "notes": ["The gradients are for atoms at rest. Vzz is the tensor's principal value of largest size. A coupling is the size of eQVzz/h, for the isotope's tabulated quadrupole moment Q (Stone, IAEA, INDC(NDS)-0833, 2021). A site's number counts its element's sites in the structure's order.", "The remaining notes are on the crystal's structure and ground state.", "The gap in r²SCAN is typically 20 to 30% too narrow, by our tests."], "caution": "Some of these results are doubtful; see the notes after them.", "structure": {"cell": {"a": 7.174, "b": 7.429, "c": 7.714, "alpha": 115.16, "beta": 107.47, "gamma": 100.48}, "sites": [["Na", "2i", 0.1448, 0.2747, 0.2521], ["Al", "2i", 0.2077, 0.842, 0.1764], ["Si", "2i", 0.237, 0.1823, 0.8252], ["Si", "2i", 0.3123, 0.5807, 0.7996], ["Si", "2i", 0.3595, 0.7965, 0.5599], ["O", "2i", 0.0338, 0.1225, 0.8656], ["O", "2i", 0.1898, 0.7063, 0.9198], ["O", "2i", 0.2245, 0.3288, 0.7176], ["O", "2i", 0.2599, 0.9683, 0.6704], ["O", "2i", 0.2679, 0.7081, 0.3108], ["O", "2i", 0.278, 0.5902, 0.5848], ["O", "2i", 0.3892, 0.1025, 0.3198], ["O", "2i", 0.4376, 0.317, 0.0538]], "relaxed_in": "r²SCAN", "starting_structure": "a measured one from the Crystallography Open Database"}, "values": {"sites": {"Na": {"Vzz_1e21_V_per_m2": 1.22, "asymmetry": 0.3, "isotope": "23Na", "quadrupole_coupling_size_MHz": 3.07, "highest_NQR_line_MHz": 1.56}, "Al": {"Vzz_1e21_V_per_m2": -0.81, "asymmetry": 0.79, "Vzz_axis": "at 21° to its shortest bond (to O)", "isotope": "27Al", "quadrupole_coupling_size_MHz": 2.86, "highest_NQR_line_MHz": 0.784}, "Si1": {"Vzz_1e21_V_per_m2": -1.6, "asymmetry": 0.8}, "Si2": {"Vzz_1e21_V_per_m2": -1.63, "asymmetry": 0.67}, "Si3": {"Vzz_1e21_V_per_m2": -2.6, "asymmetry": 0.76}, "O1": {"Vzz_1e21_V_per_m2": 6.05, "asymmetry": 0.33, "isotope": "17O", "quadrupole_coupling_size_MHz": 3.74, "highest_NQR_line_MHz": 1.1}, "O2": {"Vzz_1e21_V_per_m2": 6.14, "asymmetry": 0.42, "isotope": "17O", "quadrupole_coupling_size_MHz": 3.8, "highest_NQR_line_MHz": 1.1}, "O3": {"Vzz_1e21_V_per_m2": 8.47, "asymmetry": 0.35, "isotope": "17O", "quadrupole_coupling_size_MHz": 5.24, "highest_NQR_line_MHz": 1.54}, "O4": {"Vzz_1e21_V_per_m2": 9.48, "asymmetry": 0.03, "isotope": "17O", "quadrupole_coupling_size_MHz": 5.87, "highest_NQR_line_MHz": 1.76}, "O5": {"Vzz_1e21_V_per_m2": 5.9, "asymmetry": 0.45, "isotope": "17O", "quadrupole_coupling_size_MHz": 3.65, "highest_NQR_line_MHz": 1.06}, "O6": {"Vzz_1e21_V_per_m2": 7.64, "asymmetry": 0.54, "isotope": "17O", "quadrupole_coupling_size_MHz": 4.73, "highest_NQR_line_MHz": 1.35}, "O7": {"Vzz_1e21_V_per_m2": 6.0, "asymmetry": 0.46, "isotope": "17O", "quadrupole_coupling_size_MHz": 3.71, "highest_NQR_line_MHz": 1.07}, "O8": {"Vzz_1e21_V_per_m2": 9.07, "asymmetry": 0.15, "isotope": "17O", "quadrupole_coupling_size_MHz": 5.62, "highest_NQR_line_MHz": 1.68}}}, "ground_state": {"method": "r²SCAN", "program": "dft", "energy_above_hull_meV_per_atom": 0, "magnetic_order": "none"}, "notes_on_the_results": {"notes": ["By Löwdin's projections, Al's p orbital along the axis of Vzz holds 0.40 electrons, and the two across it 0.38 each on average. These counts move charge from anions to cations, so they compare only between sites with like neighbours, and to about 0.03 electron. In our tests an imbalance of under 0.2 electron followed the gradient poorly.", "Where the asymmetry is near 1, Vzz's sign and axis say little."]}, "run_times": {"this_property": ["r²SCAN single point with electric field gradients (26 atoms, 150 k-points): 11 s on 16 vCPUs (AMD EPYC).", "r²SCAN single point (26 atoms, 150 k-points): 19 s on 16 vCPUs (AMD EPYC).", "Together these used 8.0 vCPU-minutes."]}}